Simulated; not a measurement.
{"property": "core-level binding energies and their shifts (XPS)", "surface": "bare Cu(111)", "species": "BuPO3H2 (butylphosphonic acid), adsorbed whole. 1 of its O is bonded to 1 Cu of the surface.", "structure_from": "r²SCAN+rVV10 in our DFT code relaxed it, after a search with a learned potential. It's the lowest structure found in which the adsorbate stays whole, and its reactions, which may lead lower, weren't searched for. In that functional it lies at -1.35 eV from the clean slab and the free adsorbate.", "series": ["Core levels after adsorption of butyl compounds, BuX, on bare Cu(111), changing the head group X", "Core levels after adsorption of BuPO3H2 on the close-packed faces of bare metals, changing the metal", "Core levels after adsorption of BuPO3H2 on the metals, nitrides and oxides that meet in selective deposition, changing the surface"], "slab": "The slab was cut from the bulk crystal, with 4 atomic layers. The lowest 2 are held at the bulk's places. Its pattern was then repeated in a wider cell. Here its cell has 108 Cu, 4 C, P, 3 O and 11 H in all, on 1.48 nm², which makes 0.67 of the added species per nm².", "definition": "A binding energy is the energy that takes one electron out of that atom's core shell, with the other electrons relaxed and the nuclei held, as in the main line of an X-ray photoelectron spectrum (XPS). It counts from the Fermi level. For a shift from a gas, the clean face's work function is added. A shift is this line less the other, so that a positive one is a higher binding energy. Its initial-state part is the change in the depth of the shell's Kohn–Sham level without a hole, and its final-state part is the rest, which is negative where the hole is better screened. Satellites, multiplets and vibrations are left out.", "method": "Plane-wave PAW DFT in VASP 6.6.1, in r²SCAN, RPBE and PBEsol, all on that one structure, with a cutoff of 450 eV, real-space projectors, Gaussian smearing of 0.15 eV, a shifted 3×3 mesh, and the Coulomb kernel cut off across the vacuum. The PAW files are Cu, C, P_GW, O and H. Each energy is the difference of two self-consistent total energies, with and without the hole (ΔSCF). The hole is spherical and has no spin, and the rest of the core is frozen. The runs have no spin. The electron goes to the Fermi level. Our own classical correction, for a charge and its mirror image with the calculated dipole, takes out the repulsion of the hole's periodic images. Charges are Bader's, from critic2, and count the hole's own. They're only a rough guide to a shift, since a hole makes its atom's basin swell, and the border between two atoms of one element moves easily. So a species' gain of Bader electrons overstates what the hole draws from the slab, most of all where its atom is bonded to the surface. A bond here is a distance within about 0.4 Å of the sum of two covalent radii.", "scale": "The calculation gives only differences, so each functional is made to match one measured line of each element, which no shift depends on: P 2p3/2 at 137.04 eV in PH3 gas (our estimate from the 136.87 eV of Perry et al., 1974, on a later calibration); O 1s at 539.9 eV in H2O gas (as given by Ozaki et al., 2016); C 1s at 290.84 eV in CH4 gas (as given by Wang and Chong, 2025); Cu 2p3/2 at 932.7 eV from the Fermi level in copper (as given by the X-Ray Data Booklet).", "known_errors": "Our lab check was on faces of metals, clean and with atoms or small molecules. r²SCAN missed 19 measured shifts of the substrate's own top atoms by 0.07 eV on average, or 20% of their mean size (RPBE by 0.06 eV and PBEsol by 0.06 eV), and by 0.1 at most, and had the right sign in 15 of the 15 of 0.2 eV or more. It missed 34 binding energies by 0.20 eV on average, or 0.05% (RPBE by 0.26 eV and PBEsol by 0.27 eV), and by 0.7 at most. In a change of those from one species or surface to another it missed by 0.29 eV, or 23% of the changes' mean size. That met our own marks. It had no case like this one, with such a species on this sort of substrate, so these values' errors may be larger. On the molecules by which we chose the PAW files, r²SCAN's shifts differed on average from those of all-electron PySCF, whose whole core relaxes, by 0.25 eV for P (7%; 6 molecules; 0.10 eV in the final-state part alone), 0.03 eV for O (2%; 8 molecules; 0.05 eV in the final-state part alone), 0.05 eV for C (1%; 10 molecules; 0.03 eV in the final-state part alone) and 0.09 eV for Cu (16%; 3 molecules; 0.10 eV in the final-state part alone). In tests on Al, Cu or Ru, a line moved by 0.02 eV on average and 0.07 at most with the holes twice as far apart, at the same coverage (6 holes, in PBEsol); by 0.01 eV on average and 0.02 at most with a finer k-mesh (6 holes, in PBEsol); by 0.04 eV on average and 0.14 at most with a cutoff of 600 eV and exact projectors (6 holes, in r²SCAN). At the top of a tall species the holes' distance moved one by 0.11 eV. No thicker slab of a metal was tested. No shift of a surface species from a free molecule was checked against measurements, and such a one also has the error of the face's vacuum level. The lines are for this coverage, and include the field of the species in the other cells. In three PBEsol tests outside metals, a quarter of the coverage moved a line by 0.14 to 0.37 eV, or 14 to 27% of the species' change to the vacuum level. A line also depends on its structure: bonds 0.02 Å shorter moved one molecule's Hf 4f by 0.22 eV.", "substrate": {"about": "Its own lines are of a hole in a supercell of 64 atoms of the bulk crystal, at the slab's calculated lattice. The scales' crystals have lattices of their own, so even a pure metal's line can differ a little from the one that sets its scale.", "binding_energy_eV": {"Cu 2p3/2": {"r²SCAN": 932.8, "RPBE": 932.81, "PBEsol": 932.81}}, "clean_face's_work_function_eV": {"r²SCAN": 4.85, "RPBE": 4.61, "PBEsol": 4.92}, "work_function_with_the_species_in_r²SCAN_eV": 4.2}, "lines": [{"line": "P 2p3/2", "atom": "P1", "which_is": "P in BuPO3H2, bonded to 3 O and C", "atoms_like_it_with_itself": 1, "bond_lengths_ang": {"O": [1.49, 1.58, 1.58], "C": [1.78]}, "height_over_the_clean_face's_outermost_heavy_atom_ang": 3.2, "binding_energy_eV": {"r²SCAN": 133.9, "RPBE": 133.7, "PBEsol": 133.53}, "shifts": [{"from": "free BuPO3H2's P bonded to 3 O and C", "eV": {"r²SCAN": -0.5, "RPBE": -0.67, "PBEsol": -0.58}, "initial-state_part_in_r²SCAN_eV": 1.48, "final-state_part_in_r²SCAN_eV": -1.98}], "in_r²SCAN": {"bader_charge_without_and_with_the_hole_e": [3.46, 2.73], "species'_gain_of_bader_electrons_with_the_hole": 0.35, "correction_for_the_hole's_images_already_included_eV": -0.07}}, {"line": "O 1s", "atom": "O2", "which_is": "O in BuPO3H2, bonded to P, and to Cu of the surface", "atoms_like_it_with_itself": 1, "bond_lengths_ang": {"P": [1.49], "surface Cu": [2.02]}, "height_over_the_clean_face's_outermost_heavy_atom_ang": 2.1, "binding_energy_eV": {"r²SCAN": 531.35, "RPBE": 531.29, "PBEsol": 531.34}, "shifts": [{"from": "free BuPO3H2's O bonded to P", "eV": {"r²SCAN": -0.52, "RPBE": -0.71, "PBEsol": -0.56}, "initial-state_part_in_r²SCAN_eV": 1.95, "final-state_part_in_r²SCAN_eV": -2.47}], "in_r²SCAN": {"bader_charge_without_and_with_the_hole_e": [-1.47, -0.87], "species'_gain_of_bader_electrons_with_the_hole": 0.31, "correction_for_the_hole's_images_already_included_eV": -0.04}}, {"line": "C 1s", "atom": "C3", "which_is": "C in BuPO3H2, bonded to 2 H, C and P", "atoms_like_it_with_itself": 1, "bond_lengths_ang": {"H": [1.09, 1.1], "C": [1.53], "P": [1.78]}, "height_over_the_clean_face's_outermost_heavy_atom_ang": 3.5, "binding_energy_eV": {"r²SCAN": 285.12, "RPBE": 285.15, "PBEsol": 285.05}, "shifts": [{"from": "free BuPO3H2's C bonded to 2 H, C and P", "eV": {"r²SCAN": -0.88, "RPBE": -1.03, "PBEsol": -0.94}, "initial-state_part_in_r²SCAN_eV": 0.94, "final-state_part_in_r²SCAN_eV": -1.82}], "in_r²SCAN": {"bader_charge_without_and_with_the_hole_e": [-0.66, -1.41], "species'_gain_of_bader_electrons_with_the_hole": 0.3, "correction_for_the_hole's_images_already_included_eV": -0.09}}, {"line": "O 1s", "atom": "O4", "which_is": "O in BuPO3H2, bonded to H and P", "atoms_like_it_with_itself": 2, "bond_lengths_ang": {"H": [0.98], "P": [1.58]}, "height_over_the_clean_face's_outermost_heavy_atom_ang": 3.1, "binding_energy_eV": {"r²SCAN": 533.04, "RPBE": 532.96, "PBEsol": 532.91}, "shifts": [{"from": "free BuPO3H2's O bonded to H and P", "eV": {"r²SCAN": -1.59, "RPBE": -1.73, "PBEsol": -1.61}, "initial-state_part_in_r²SCAN_eV": 0.95, "final-state_part_in_r²SCAN_eV": -2.54}], "in_r²SCAN": {"bader_charge_without_and_with_the_hole_e": [-1.46, -0.95], "species'_gain_of_bader_electrons_with_the_hole": 0.47, "range_of_the_like_atoms'_initial-state_shifts_from_this_one_eV": [0.0, 0.3], "correction_for_the_hole's_images_already_included_eV": -0.05}}, {"line": "C 1s", "atom": "C5", "which_is": "C in BuPO3H2, bonded to 2 H and 2 C", "atoms_like_it_with_itself": 2, "bond_lengths_ang": {"H": [1.1, 1.1], "C": [1.52, 1.52]}, "height_over_the_clean_face's_outermost_heavy_atom_ang": 3.5, "binding_energy_eV": {"r²SCAN": 284.69, "RPBE": 284.75, "PBEsol": 284.62}, "shifts": [{"from": "free BuPO3H2's C bonded to 2 H and 2 C (the mean of 2 such atoms, at 290.74 eV in r²SCAN, which lie from 290.71 to 290.77)", "eV": {"r²SCAN": -1.2, "RPBE": -1.33, "PBEsol": -1.26}, "initial-state_part_in_r²SCAN_eV": 0.55, "final-state_part_in_r²SCAN_eV": -1.75}], "in_r²SCAN": {"bader_charge_without_and_with_the_hole_e": [0.04, -1.07], "species'_gain_of_bader_electrons_with_the_hole": 0.25, "range_of_the_like_atoms'_initial-state_shifts_from_this_one_eV": [0.0, 0.31], "correction_for_the_hole's_images_already_included_eV": -0.12}}, {"line": "C 1s", "atom": "C6", "which_is": "C in BuPO3H2, bonded to 3 H and C", "atoms_like_it_with_itself": 1, "bond_lengths_ang": {"H": [1.09, 1.09, 1.1], "C": [1.52]}, "height_over_the_clean_face's_outermost_heavy_atom_ang": 3.6, "binding_energy_eV": {"r²SCAN": 284.52, "RPBE": 284.59, "PBEsol": 284.42}, "shifts": [{"from": "free BuPO3H2's C bonded to 3 H and C", "eV": {"r²SCAN": -1.25, "RPBE": -1.38, "PBEsol": -1.31}, "initial-state_part_in_r²SCAN_eV": 0.53, "final-state_part_in_r²SCAN_eV": -1.78}], "in_r²SCAN": {"bader_charge_without_and_with_the_hole_e": [0.0, -1.13], "species'_gain_of_bader_electrons_with_the_hole": 0.23, "correction_for_the_hole's_images_already_included_eV": -0.12}}, {"line": "Cu 2p3/2", "atom": "Cu7", "which_is": "surface Cu bonded to 9 Cu, and to O of the species", "atoms_like_it_with_itself": 1, "bond_lengths_ang": {"Cu": "2.54 to 2.57", "species O": [2.02]}, "height_over_the_clean_face's_outermost_heavy_atom_ang": 0.1, "binding_energy_eV": {"r²SCAN": 932.4, "RPBE": 932.4, "PBEsol": 932.41}, "shifts": [{"from": "the substrate's own line", "eV": {"r²SCAN": -0.4, "RPBE": -0.41, "PBEsol": -0.4}, "initial-state_part_in_r²SCAN_eV": -0.37, "final-state_part_in_r²SCAN_eV": -0.03}], "in_r²SCAN": {"bader_charge_without_and_with_the_hole_e": [0.21, 0.71], "correction_for_the_hole's_images_already_included_eV": 0.0}}], "agreement_of_the_functionals": {"shifts_whose_sign_they_agree_on": 7, "shifts_whose_sign_they_disagree_on": 0, "their_mean_span": "0.13 eV, or 14% of the shifts' mean size"}, "clean_face's_top_atoms'_binding_energies_in_r²SCAN_eV": ["Cu bonded to 9 Cu, 0.0 Å deep: 932.48", "Cu bonded to 12 Cu, 2.0 Å deep: 932.77"], "structure": {"about": "In Å, with z along the outward normal. The atoms with lines are numbered, and the rest of the species and the slab's nearest atoms follow.", "cell_ang": [[13.081, 0.0, 0.0], [-6.541, 11.329, 0.0], [0.0, 0.0, 21.0]], "atoms": ["P1 0.00 0.00 0.00", "O2 -0.85 0.53 -1.11", "C3 1.55 0.84 0.21", "O4 0.28 -1.55 -0.10", "C5 2.79 3.05 0.29", "C6 2.67 4.57 0.33", "Cu7 -0.77 0.49 -3.13", "C 1.43 2.37 0.26", "O -0.70 0.15 1.41", "H 2.09 4.93 -0.53", "H 2.16 4.90 1.24", "H 3.65 5.05 0.29", "H 3.37 2.69 1.14", "H 3.35 2.75 -0.61", "H 0.84 2.66 1.14", "H 0.87 2.71 -0.62", "H 2.18 0.54 -0.64", "H 2.03 0.44 1.11", "H 0.44 -1.87 -1.02", "H -1.64 -0.05 1.39", "Cu 1.42 1.77 -3.28", "Cu -2.99 -0.78 -3.26", "Cu -0.77 -2.05 -3.27", "Cu 1.42 -0.79 -3.28", "Cu -0.78 3.04 -3.26", "Cu -2.99 1.76 -3.26", "Cu -1.50 1.74 -5.26", "Cu -1.50 -0.74 -5.26", "Cu 0.66 0.50 -5.27", "Cu 3.59 3.01 -3.25", "Cu 1.40 -3.28 -3.24", "Cu 1.40 4.28 -3.25", "Cu 3.58 0.49 -3.26", "Cu 3.58 5.53 -3.25", "Cu 1.40 6.79 -3.25"]}, "run_times": ["the ground state of a slab in VASP, in PBEsol and then RPBE and then r²SCAN (127 atoms): 4,673 s on 16 vCPUs (Intel Xeon).", "a core hole of a slab in VASP, in PBEsol and then RPBE and then r²SCAN, 7 runs (127 atoms): 3,710 to 5,109 s each on 16 vCPUs (AMD EPYC, Intel Xeon)."]}